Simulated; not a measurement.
{"formula": "Fr2NaLaCl6", "space_group": "Fm-3m", "property": "band gap", "method": {"name": "HSE06, without phonons or spin–orbit coupling, but for the values that name the coupling", "program": "dft"}, "notes": ["The change that spin–orbit coupling makes to the gap is from HSE06 made self-consistent with it.", "The remaining notes are on the crystal's structure and ground state.", "Nearly all the compounds of Fr from which the hull is built are copies of like elements' compounds, so a missing competing phase is likelier than usual."], "values": {"band_gap_eV": 6.49, "gap_type": "direct", "valence_top_at": "Γ", "conduction_bottom_at": "Γ", "least_direct_gap_eV": 6.49, "band_gap_with_spin_orbit_eV": 6.46, "least_direct_gap_with_spin_orbit_eV": 6.46}, "structure": {"cell": {"a": 10.942}, "sites": [["Fr", "8c", 0.25, 0.25, 0.25], ["Na", "4a", 0, 0, 0], ["La", "4b", 0.5, 0.5, 0.5], ["Cl", "24e", 0.2477, 0, 0]], "relaxed_in": "r²SCAN+rVV10", "starting_structure": "a guess, made by putting other elements into another crystal's structure, with its cell estimated from like compounds, by learned potentials and a fit to DFT's volumes"}, "ground_state": {"method": "r²SCAN+rVV10", "program": "dft", "energy_above_hull_meV_per_atom": 0, "band_gap_eV": 5.36, "band_gap_with_spin_orbit_eV": 5.29, "magnetic_order": "none"}, "notes_on_the_results": {"on_the_method": {"known_error": "In our tests on 19 halides to which it gave over 6 eV, HSE06 was 2 eV narrower than the measured gap on average."}}, "run_times": {"this_property": ["HSE06 single point with band energies (10 atoms, 16 k-points, bands at 2 k-points): 15 s on 16 vCPUs (Intel Xeon).", "HSE06 single point (10 atoms, 16 k-points): 5 s on 16 vCPUs (AMD EPYC).", "HSE06+SOC single point (10 atoms, 16 k-points): 54 s on 32 vCPUs (AMD EPYC).", "Together these used 34 vCPU-minutes."]}}